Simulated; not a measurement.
{"formula": "Ti3MnRu2Al3", "space_group": "P-62m", "property": "orbital make-up of the electronic states", "method": {"name": "r²SCAN, with Löwdin's projections of the states", "program": "our DFT code", "known_error": "In our tests on 61 crystals, our DFT code and VASP agreed within 0.05 eV on a centre and 1 point on a share nine times in ten, but another choice of orbitals often changes a share by 10 to 60% of itself, and typically moves a centre by 0.1 eV, or by 0.3 for an early metal's d and 0.7 for a metal's p."}, "notes": ["Our DFT code projects the states on free atoms' orbitals, made orthogonal by Löwdin's method, and our own script averages over energy, so counts and shares are approximate.", "A shell's centre is the mean energy of the middle 80% of its filled states, over all its element's atoms, and its marks are the means around their 10% and 90% points. Its count includes its share of the bonds, so a formally empty shell has one too.", "Energies are from the Fermi level, and states are counted down to −12 eV, or −17 for Ti 3d and Al 3p. A shell may have gaps between its marks, so its centre is a mean and needn't be a level. Weight in a distant band can pull a mark far out, and the centre too.", "Densities of states are of both spins, and are converged to about 5%, except beside narrow peaks and in dips. Those at the Fermi level are averaged over about 0.1 eV, so beside a steep edge they take in its tail.", "The rest of the states lies in shells that aren't named, such as most elements' outer s, or in no orbital, as between the atoms. Most metals' empty p shells aren't projected on, so their neighbours' counts and shares take in part of that weight."], "values": {"filled_shells": {"Ti 3d": {"electrons_per_atom": 2.9, "centre_eV": -1.84, "lower_mark_eV": -4.1, "upper_mark_eV": -0.4}, "Mn 3d": {"electrons_per_atom": 6.0, "centre_eV": -1.47, "lower_mark_eV": -2.8, "upper_mark_eV": -0.7}, "Ru 4d": {"electrons_per_atom": 7.6, "centre_eV": -2.28, "lower_mark_eV": -4.3, "upper_mark_eV": -0.7}, "Al 3p": {"electrons_per_atom": 2.3, "centre_eV": -3.1, "lower_mark_eV": -5.9, "upper_mark_eV": -0.6}}, "states_at_the_fermi_level_per_eV_per_atom": 0.45, "mean_states_per_eV_per_atom_in_ranges_from_the_fermi_level": {"−1.5 to 0 eV": 1.02, "−0.3 to 0 eV": 0.6, "0 to 0.3 eV": 0.36, "0 to 1.5 eV": 0.62}, "shares_at_the_fermi_level_percent": {"Ti 3d": 41, "Ru 4d": 23, "Al 3p": 20, "Mn 3d": 8, "the rest": 7}, "states_at_the_fermi_level_per_eV_per_atom_of_its_element": {"Ti 3d": 0.56, "Mn 3d": 0.31, "Ru 4d": 0.47, "Al 3p": 0.27}}, "structure": {"cell": {"a": 7.094, "c": 3.004}, "sites": [["Ti", "3f", 0.2702, 0, 0], ["Mn", "1b", 0, 0, 0.5], ["Ru", "2c", "1/3", "2/3", 0], ["Al", "3g", 0.6221, 0, 0.5]], "relaxed_in": "r²SCAN", "starting_structure": "a calculated one from the Alexandria database"}, "ground_state": {"method": "r²SCAN", "program": "our DFT code", "energy_above_hull_meV_per_atom": 128, "magnetic_order": "none"}, "notes_on_the_results": {"notes": ["Within 1.5 eV of the Fermi level the density of states, per eV and atom and averaged over about 0.1 eV, is highest (1.82) at −1.05 eV. It stays above half of that from −1.23 to −0.53 eV. Within 1.5 eV of the Fermi level it is lowest (0.33) at +0.25 eV."]}, "run_times": {"this_property": ["Our DFT code, r²SCAN single point with density of states (9 atoms, 432 k-points, 2,662-point k-mesh for the density of states): 24 s on 16 vCPUs (AMD EPYC)."]}}